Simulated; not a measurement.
{"series": "Loss of NMe2 from Hf(NMe2)ₙCl₄₋ₙ as a radical, in the gas", "what_changes": "the number of NMe2 ligands, n", "about": "These values are gathered from the members' own records, and the series may have further members that aren't given here. A pair of members is compared in the methods that have both. The methods disagree on it if two put it in opposite orders, each by more than any stated margin, and it's otherwise too close to tell if one is within that margin. Signs are counted likewise. A percentage is null where the mean size is within the margin. Agreement between methods doesn't show that they're right.", "quantities": [{"quantity": "the reaction's enthalpy at 298 K, in kJ/mol", "methods_and_checks": ["Single points, in Gaussian bases, on PBE0-D3(BJ) structures, with shared vibrational and spin–orbit terms. CCSD(T) is in a triple-zeta basis, with MP2's correction to quadruple zeta. A member may never have been made. The check that follows covers only the members that are marked as within it. On 30 measured transition metals' bond enthalpies (nearly all to F, Cl or methyl, and none of them to Zr or Hf), ωB97M-V is off by a mean of 18 kJ/mol (4.8%), and passes the marks that were set beforehand."], "members": [{"member": "HfCl3(NMe2)", "ωB97M-V": 399.4, "PBE0-D3(BJ)": 389.1, "r²SCAN-D4": 381.7, "ωB97M(2)": 410.3, "CCSD(T)": 410.6}, {"member": "HfCl2(NMe2)2", "ωB97M-V": 396.1, "PBE0-D3(BJ)": 382.5, "r²SCAN-D4": 374.1, "ωB97M(2)": 404.7, "CCSD(T)": 404.7}, {"member": "HfCl(NMe2)3", "ωB97M-V": 402.8, "PBE0-D3(BJ)": 384.7, "r²SCAN-D4": 376.0, "ωB97M(2)": 409.8, "CCSD(T)": 408.5}, {"member": "Hf(NMe2)4", "ωB97M-V": 394.5, "PBE0-D3(BJ)": 374.2, "r²SCAN-D4": 362.5, "ωB97M(2)": 398.0, "CCSD(T)": 396.3}], "agreement": {"margin": 4.0, "all methods": {"on_each_member's_sign": {"agree": 4, "disagree": 0}, "on_each_pair's_order": {"agree": 2, "disagree": 0, "too_close_to_tell": 4}}, "PBE0-D3(BJ) against ωB97M-V": {"on_each_member's_sign": {"agree": 4, "disagree": 0}, "on_each_pair's_order": {"agree": 2, "disagree": 0, "too_close_to_tell": 4}, "mean_difference": -15.6, "mean_absolute_difference_as_percent_of_the_mean_size": 3.9, "mean_absolute_difference_in_changes_between_members_as_percent_of_their_mean_size": 122.3}, "r²SCAN-D4 against ωB97M-V": {"on_each_member's_sign": {"agree": 4, "disagree": 0}, "on_each_pair's_order": {"agree": 2, "disagree": 0, "too_close_to_tell": 4}, "mean_difference": -24.6, "mean_absolute_difference_as_percent_of_the_mean_size": 6.2, "mean_absolute_difference_in_changes_between_members_as_percent_of_their_mean_size": 169.1}, "ωB97M(2) against ωB97M-V": {"on_each_member's_sign": {"agree": 4, "disagree": 0}, "on_each_pair's_order": {"agree": 3, "disagree": 0, "too_close_to_tell": 3}, "mean_difference": 7.5, "mean_absolute_difference_as_percent_of_the_mean_size": 1.9, "mean_absolute_difference_in_changes_between_members_as_percent_of_their_mean_size": 84.4}, "CCSD(T) against ωB97M-V": {"on_each_member's_sign": {"agree": 4, "disagree": 0}, "on_each_pair's_order": {"agree": 2, "disagree": 0, "too_close_to_tell": 4}, "mean_difference": 6.83, "mean_absolute_difference_as_percent_of_the_mean_size": 1.7, "mean_absolute_difference_in_changes_between_members_as_percent_of_their_mean_size": 110.3}}}, {"quantity": "the length of the bond that breaks, in Å", "methods_and_checks": ["Relaxed in PBE0-D3(BJ), in the DFT code. On 33 measured gas-phase bond lengths, PBE0-D3(BJ) is off by a mean of 0.009 Å (0.5%), and passes the marks that were set beforehand."], "members": [{"member": "HfCl3(NMe2)", "PBE0-D3(BJ)": 1.97}, {"member": "HfCl2(NMe2)2", "PBE0-D3(BJ)": 1.991}, {"member": "HfCl(NMe2)3", "PBE0-D3(BJ)": 2.01}, {"member": "Hf(NMe2)4", "PBE0-D3(BJ)": 2.037}]}]}